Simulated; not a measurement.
{"formula": "Ru2Rh", "space_group": "Cm", "property": "relaxed structure and formation energy", "method": {"name": "r²SCAN", "program": "dft", "known_error": "On alloys and other crystals with few anions or none in our tests, it missed measured formation enthalpies by 0.05 eV per atom and volumes by 1.5% on average. Its competing phases and elements may have used any of our builds. Put on one zero, their energies agreed within 0.13 meV per atom in nine of ten, but about one magnetic run in fifty ended in another state."}, "notes": ["A learned potential took the relaxation's first steps, and DFT finished it. No distortion of lower symmetry was looked for, except any that an order of spins or orbitals brings, so the crystal may be unstable against one.", "The hull is built from a list of measured and predicted phases of these elements, in the same method. Most of those were relaxed by a learned potential and then loosely by DFT, which in a few left the potential's cell as it was.", "In our tests the cohesive energies of 22 transition metals missed by 0.4 eV per atom on average, and a compound carries its elements' errors in proportion.", "The states at the Fermi level are averaged over about 0.1 eV.", "A label such as Ru1 counts that element's sites, in the structure's order.", "The formation energy is relative to hcp Ru and fcc Rh."], "values": {"formation_energy_eV_per_atom": 0.012, "energy_above_hull_meV_per_atom": 20, "cohesive_energy_eV_per_atom": 6.0, "band_gap_eV": 0.0, "states_at_fermi_level_per_eV_per_atom": 0.85, "unenhanced_sommerfeld_coefficient_mJ_per_K2_per_mol_of_atoms": 2.0, "density_g_per_cm3": 12.46, "volume_Å3_per_atom": 13.55, "magnetic_order": "none", "dimensions_of_bonding": 3, "is_polar": true, "nearest_neighbours_Å": {"Ru–Rh": 2.63, "Ru–Ru": 2.64}, "neighbours": {"Ru1": "7 Ru (1 at 2.64, 4 at 2.70 and 2 at 2.71 Å) and 5 Rh (2 at 2.64 and 3 at 2.66 Å) [anticuboctahedron]", "Ru2": "8 Ru (5 at 2.64, 1 at 2.66 and 2 at 2.70 Å) and 4 Rh (2 at 2.68 and 2 at 2.69 Å) [anticuboctahedron]", "Ru3": "3 Rh (1 at 2.63 and 2 at 2.65 Å) and 9 Ru (2 at 2.64, 1 at 2.66 and 6 at 2.70 Å) [anticuboctahedron]", "Ru4": "4 Rh (1 at 2.63, 2 at 2.67 and 1 at 2.68 Å) and 8 Ru (2 at 2.64, 4 at 2.70 and 2 at 2.71 Å) [anticuboctahedron]", "Rh1": "8 Ru at 2.63 to 2.69 Å and 4 Rh (2 at 2.70 and 2 at 2.74 Å) [anticuboctahedron]", "Rh2": "8 Ru at 2.64 to 2.68 Å and 4 Rh (2 at 2.70 and 2 at 2.74 Å) [anticuboctahedron]"}, "lowest_mixture_of_other_formulas": [{"formula": "RuRh", "space_group": "P-3m1", "share_of_atoms": 0.667, "formation_energy_eV_per_atom": -0.008, "structure_is_from": "Alexandria"}, {"formula": "Ru", "share_of_atoms": 0.333}], "energy_above_that_mixture_meV_per_atom": 18}, "structure": {"cell": {"a": 9.767, "b": 2.702, "c": 6.347, "beta": 103.79}, "sites": [["Ru", "2a", 0, 0, 0], ["Ru", "2a", 0.0557, 0, 0.6129], ["Ru", "2a", 0.3346, 0, 0.6666], ["Ru", "2a", 0.6651, 0, 0.3363], ["Rh", "2a", 0.39, 0, 0.2812], ["Rh", "2a", 0.7208, 0, 0.9421]], "relaxed_in": "r²SCAN", "before_relaxation": {"source": "a calculated one from the Alexandria database", "space_group": "Cm", "cell": {"a": 9.872, "b": 2.725, "c": 6.418, "beta": 103.83}, "sites": [["Ru", "2a", 0, 0, 0], ["Ru", "2a", 0.0558, 0, 0.6131], ["Ru", "2a", 0.3345, 0, 0.6671], ["Ru", "2a", 0.6649, 0, 0.3362], ["Rh", "2a", 0.39, 0, 0.282], ["Rh", "2a", 0.7208, 0, 0.9425]]}}, "notes_on_the_results": {"notes": ["The crystal lies 20 meV per atom above another structure of this formula, one from Alexandria in space group Cmcm. That structure has a formation energy of −0.008 eV per atom and 13.6 Å³ per atom, and is listed with 6 atoms in its primitive cell. On its own mesh of k-points, that structure's gap is zero in r²SCAN.", "No lower state came from starting with parallel or opposed spins."]}, "run_times": {"relaxation_and_ground_state": ["The learned potential PET-MAD, first guess at the structure, which DFT may not use (6 atoms): 12 s on 4 vCPUs (AMD EPYC).", "r²SCAN single point, 19 runs (6 atoms): from 16 s (480 k-points, light settings) to 1.8 min (480 k-points, spin-polarised, light settings) on 4 vCPUs (Intel Xeon), summing to 13 min.", "r²SCAN single point, 2 runs (12 atoms, 240 k-points, spin-polarised, light settings): 18 to 64 s each on 16 vCPUs (Intel Xeon).", "r²SCAN relaxation, 2 runs (6 atoms): 11 s (480 k-points, 5 steps) and 23 s (1,152 k-points, 4 steps) on 16 vCPUs (Intel Xeon).", "r²SCAN single point with band energies (6 atoms, 576 k-points, bands at 776 k-points): 28 s on 16 vCPUs (Intel Xeon).", "Together these used 91 vCPU-minutes."]}}